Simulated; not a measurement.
{"material": "amorphous SiO₂/largely crystalline HfO₂ with an oxide layer of 50% Gd and 50% Ho", "family": "dipole layers between amorphous silica and largely crystalline hafnia", "design": {"dopant": "Ho", "codopant": "Gd", "share": 50}, "added_cations_1e14_per_cm2": {"Gd": 3.63, "Ho": 3.63}, "method": "Learned potentials made this structure. NEP89 quenched the two films, and PET-MAD relaxed them, and then, with every mass set to 25 u, melted the middle of the stack at 5000 K, held it at 3200 K for 4.5 ps, cooled it to 1400 K in 9 ps and then to 100 K, and relaxed it. r²SCAN in VASP at 420 eV (PAW, Γ point, dipole correction) then relaxed it for up to 12 steps, towards 0.12 eV/Å. Atoms tagged 0 stayed where the potentials put them, and those tagged 2 moved as one body. A threshold shift is the vacuum step of a blank, which is the same stack with a layer of HfO₂, less this stack's. The learned potential is poor for open 4f shells, so it melted Y in place of Gd, and only the DFT relaxation tells the two apart. There Gd is trivalent, with its 4f electrons held in the core, so their levels are left out of the gap. The learned potential is poor for open 4f shells, so it melted Y in place of Ho, and only the DFT relaxation tells the two apart. There Ho is trivalent, with its 4f electrons held in the core, so their levels are left out of the gap. Our DFT code has no PAW file of Eu, Gd or Yb with 4f in the core, so VASP calculated these cells. The undoped ones are our DFT code's.", "check_against_measurements": "This method missed its check: for six elements, differences between mean shifts were 0.32 V off, where 0.25 was allowed and predicting no change gives 0.44. That supports a large change's direction, and not its size. The other quantities are unchecked. Measured with Gd alone, in other stacks: about −0.35 V from a cap of unknown dose, though +0.11 V without the gate's silicon overlayer (Caraveo-Frescas et al., Applied Physics Letters, 2012). No measured shift was compared for Ho.", "limits": "There is no silicon channel, gate metal or fixed charge, and the layer was put at the interface by hand. The potentials have no explicit long-range electrostatics. PET-MAD's energies favour large dipoles more than r²SCAN's do, so it probably exaggerates differences between layers. The slab's free faces can set its gap. The melt's height is fixed by an assumed volume for each oxide, which the added thickness mostly repeats.", "note": "This is one small glass. Its step scatters from glass to glass by 0.6 to 1.2 V, depending on the layer, so only the mean of many is a prediction. A state's shares are of its weight inside VASP's PAW spheres, and another division would give other shares.", "caution": "Some of these results are doubtful; see the notes after them.", "zero_of_the_shifts": "The blank only adds HfO₂ to HfO₂, which should shift nothing, yet its vacuum step lies 0.26 ± 0.05 V from that of the stack with no layer, for an unknown cause. So the zero of these shifts is unsure by about that much, and those from the blank were mostly more negative than the measured ones.", "threshold_shift_of_all_cells_V": {"mean": -0.358, "standard_error": 0.07, "cells": 127, "mean_from_the_stack_with_no_layer": -0.099}, "r2SCAN": {"vacuum_step_hafnia_less_silica_eV": -1.482, "slab_gap_eV": 4.294, "highest_filled_state_shares": {"O": 0.93, "Si": 0.0, "Hf": 0.04, "Ho": 0.02, "Gd": 0.02}, "lowest_empty_state_shares": {"O": 0.14, "Si": 0.0, "Hf": 0.86, "Ho": 0.0, "Gd": 0.0}, "threshold_shift_V": -0.136, "largest_force_left_eV_per_angstrom": 0.118, "dopants": {"Gd": {"effective_coordination_number": 5.25, "oxygen_bond_angstrom": 2.297, "share_of_its_oxygens_on_Si": 0.56, "share_of_its_oxygens_on_Hf": 0.44}, "Ho": {"effective_coordination_number": 5.27, "oxygen_bond_angstrom": 2.245, "share_of_its_oxygens_on_Si": 0.18, "share_of_its_oxygens_on_Hf": 0.76}}, "Si_O_Si_bridges": 41, "oxygens_on_one_Si": 14, "O_O_bonds": 0}, "structure_from_the_learned_potentials": {"cell_angstrom": [10.5, 10.5, 29.0], "elements": "O O O O Si O Si O O O O O Si O O Si Si Si O Si Si O O O Si O Si O O Si O O O Si O O O O O Si Si O O Si O O O O O Si Si O O O O O O Si Si O Si O O O Si Si O O Si O O Si O O Hf Hf O O O O O O O O O Hf Hf O Hf O Hf Hf Hf Hf O O Hf O Hf O O O O O O O O Hf Hf O Hf Hf Hf O O O Hf O O O O O O Hf O Hf O O O O O O Hf Hf O O O Hf O O O O Hf Hf O O O Ho Gd O Ho O O Gd O Gd Ho Gd O O O O Ho O", "tags": "10110000110111101011100100001110110111110001000101110100000011100101001011211212112221121211122221221211121222221122222121121111121221211112221211111111111111111111", "positions_angstrom": [[2.78, 7.57, 10.206], [8.443, 6.073, 7.646], [6.508, 4.601, 12.135], [6.952, 1.738, 10.6], [9.724, 2.888, 8.127], [2.887, 0.908, 7.831], [4.263, 3.494, 6.799], [10.034, 6.24, 5.636], [0.795, 9.296, 9.956], [2.856, 9.682, 11.714], [4.219, 4.968, 6.132], [9.741, 6.941, 9.928], [3.432, 1.831, 9.06], [4.022, 3.686, 11.476], [1.281, 3.796, 12.056], [7.697, 0.242, 5.657], [4.0, 10.308, 12.706], [8.454, 5.959, 6.012], [8.986, 0.468, 11.699], [2.768, 1.971, 14.448], [2.399, 8.016, 15.982], [3.634, 6.554, 7.994], [2.22, 6.694, 5.83], [3.45, 1.28, 13.151], [1.938, 1.7, 6.745], [7.77, 4.581, 5.422], [6.352, 8.117, 5.916], [4.83, 7.526, 5.772], [8.041, 5.1, 10.212], [5.922, 0.509, 10.447], [8.765, 3.1, 11.875], [3.028, 2.708, 6.043], [8.925, 9.028, 8.93], [9.127, 5.692, 9.125], [8.655, 2.882, 6.939], [9.277, 1.958, 9.414], [4.834, 5.91, 10.362], [2.8, 3.567, 14.346], [2.335, 2.276, 10.156], [8.56, 1.79, 10.867], [7.491, 9.409, 8.3], [9.236, 10.458, 5.213], [0.541, 7.594, 7.73], [1.896, 8.59, 11.038], [6.641, 9.567, 5.184], [3.904, 3.24, 8.391], [10.012, 4.357, 8.762], [6.707, 9.783, 9.682], [6.643, 8.289, 7.499], [3.422, 6.216, 9.583], [8.092, 4.648, 11.766], [4.335, 5.742, 12.999], [7.672, 0.173, 7.291], [0.808, 8.023, 12.098], [0.144, 10.117, 7.498], [0.609, 8.67, 5.329], [5.844, 3.1, 6.628], [0.024, 8.908, 8.578], [0.727, 7.261, 6.13], [7.322, 1.73, 5.104], [2.445, 3.713, 10.968], [4.357, 9.479, 14.004], [2.397, 5.005, 9.93], [1.306, 0.767, 5.573], [0.179, 10.134, 5.868], [4.967, 4.994, 11.734], [0.671, 2.4, 7.546], [9.084, 5.407, 12.819], [3.73, 6.478, 6.396], [7.495, 7.1, 5.37], [4.655, 0.964, 9.61], [7.357, 3.101, 6.011], [7.441, 3.056, 17.888], [2.712, 3.395, 19.369], [7.378, 7.093, 23.468], [0.816, 3.756, 19.78], [1.72, 5.641, 19.165], [8.526, 1.843, 23.895], [2.042, 7.272, 17.365], [8.852, 3.594, 22.082], [0.365, 9.69, 17.909], [9.999, 8.925, 20.264], [3.276, 5.339, 23.893], [0.878, 3.59, 21.89], [0.839, 8.842, 23.848], [0.891, 10.463, 19.684], [6.936, 3.171, 15.932], [8.527, 8.841, 23.896], [6.277, 3.719, 19.535], [6.127, 3.595, 21.883], [3.537, 8.86, 18.727], [1.163, 0.187, 16.213], [0.396, 7.163, 19.724], [7.378, 3.593, 23.469], [3.282, 8.846, 23.892], [6.086, 8.844, 23.837], [4.718, 8.845, 22.362], [9.958, 6.945, 17.907], [9.97, 8.844, 22.373], [3.281, 1.844, 23.891], [0.352, 5.449, 15.106], [3.598, 3.593, 22.074], [5.686, 4.578, 15.352], [3.084, 9.38, 16.642], [4.929, 8.887, 20.255], [3.602, 7.094, 22.082], [2.826, 0.227, 19.347], [4.717, 1.845, 22.362], [7.381, 0.092, 23.469], [0.837, 1.845, 23.85], [9.969, 1.844, 22.374], [2.131, 3.592, 23.472], [6.374, 10.47, 19.628], [8.067, 0.449, 18.669], [8.85, 7.096, 22.077], [6.081, 5.344, 23.84], [2.131, 7.093, 23.473], [6.128, 7.092, 21.881], [0.88, 7.096, 21.888], [7.293, 5.444, 19.457], [3.601, 0.096, 22.075], [4.841, 5.229, 20.241], [8.796, 3.048, 15.325], [2.136, 0.093, 23.474], [1.265, 1.534, 17.64], [6.162, 6.991, 19.774], [3.297, 7.074, 15.087], [10.41, 1.849, 20.038], [10.476, 3.949, 17.927], [0.834, 5.348, 23.841], [4.944, 3.734, 18.032], [8.524, 5.346, 23.892], [4.715, 5.343, 22.364], [3.584, 5.207, 18.517], [6.085, 1.846, 23.836], [7.236, 8.522, 19.149], [10.108, 5.346, 20.351], [3.891, 5.166, 14.84], [2.752, 4.842, 16.716], [8.854, 0.093, 22.083], [0.88, 0.092, 21.893], [6.129, 0.092, 21.883], [0.764, 5.573, 17.046], [9.965, 5.346, 22.368], [5.087, 10.396, 18.064], [5.419, 10.469, 11.879], [8.853, 8.645, 13.369], [8.231, 0.018, 14.431], [9.284, 8.785, 11.263], [4.616, 7.047, 18.383], [9.402, 2.002, 17.66], [6.471, 1.387, 15.222], [3.41, 1.353, 15.84], [10.346, 7.193, 13.836], [9.647, 0.354, 16.02], [10.473, 3.646, 13.746], [3.57, 1.859, 18.119], [8.738, 9.029, 17.632], [1.162, 1.565, 14.578], [1.068, 8.623, 15.234], [7.306, 9.283, 15.904], [1.99, 8.451, 19.849], [5.228, 10.142, 15.822], [5.475, 1.815, 20.028]]}, "structure_after_r2SCAN": {"cell_angstrom": [10.5, 10.5, 29.0], "elements": "O O O O Si O Si O O O O O Si O O Si Si Si O Si Si O O O Si O Si O O Si O O O Si O O O O O Si Si O O Si O O O O O Si Si O O O O O O Si Si O Si O O O Si Si O O Si O O Si O O Hf Hf O O O O O O O O O Hf Hf O Hf O Hf Hf Hf Hf O O Hf O Hf O O O O O O O O Hf Hf O Hf Hf Hf O O O Hf O O O O O O Hf O Hf O O O O O O Hf Hf O O O Hf O O O O Hf Hf O O O Ho Gd O Ho O O Gd O Gd Ho Gd O O O O Ho O", "tags": "10110000110111101011100100001110110111110001000101110100000011100101001011211212112221121211122221221211121222221122222121121111121221211112221211111111111111111111", "positions_angstrom": [[2.684, 7.484, 10.185], [8.443, 6.073, 7.646], [6.427, 4.466, 12.04], [6.926, 1.7, 10.555], [9.724, 2.888, 8.127], [2.887, 0.908, 7.831], [4.263, 3.494, 6.799], [10.034, 6.24, 5.636], [0.775, 9.277, 9.958], [2.873, 9.596, 11.634], [4.219, 4.968, 6.132], [9.678, 6.898, 9.952], [3.412, 1.831, 9.062], [3.926, 3.62, 11.438], [1.196, 3.762, 12.02], [7.697, 0.242, 5.657], [4.008, 10.161, 12.652], [8.454, 5.959, 6.012], [8.953, 0.448, 11.686], [2.722, 1.789, 14.376], [2.157, 7.817, 15.891], [3.634, 6.554, 7.994], [2.22, 6.694, 5.83], [3.45, 1.121, 13.103], [1.938, 1.7, 6.745], [7.77, 4.581, 5.422], [6.352, 8.117, 5.916], [4.83, 7.526, 5.772], [7.958, 5.031, 10.124], [5.896, 0.472, 10.44], [8.72, 3.065, 11.803], [3.028, 2.708, 6.043], [8.922, 9.0, 8.898], [9.093, 5.667, 9.117], [8.655, 2.882, 6.939], [9.268, 1.931, 9.386], [4.766, 5.849, 10.348], [2.824, 3.379, 14.279], [2.257, 2.242, 10.108], [8.531, 1.746, 10.822], [7.491, 9.409, 8.3], [9.236, 10.458, 5.213], [0.541, 7.594, 7.73], [1.85, 8.532, 11.025], [6.641, 9.567, 5.184], [3.904, 3.24, 8.391], [10.012, 4.357, 8.762], [6.696, 9.761, 9.672], [6.643, 8.289, 7.499], [3.366, 6.161, 9.557], [7.999, 4.584, 11.678], [4.314, 5.636, 12.995], [7.672, 0.173, 7.291], [0.761, 8.003, 12.098], [0.144, 10.117, 7.498], [0.609, 8.67, 5.329], [5.844, 3.1, 6.628], [0.024, 8.908, 8.578], [0.727, 7.261, 6.13], [7.322, 1.73, 5.104], [2.354, 3.672, 10.926], [4.324, 9.258, 13.911], [2.332, 4.948, 9.873], [1.306, 0.767, 5.573], [0.179, 10.134, 5.868], [4.895, 4.906, 11.696], [0.671, 2.4, 7.546], [8.954, 5.366, 12.731], [3.73, 6.478, 6.396], [7.495, 7.1, 5.37], [4.61, 0.96, 9.653], [7.357, 3.101, 6.011], [7.334, 2.724, 17.841], [2.574, 3.057, 19.249], [7.218, 6.704, 23.331], [0.675, 3.4, 19.636], [1.578, 5.301, 19.027], [8.366, 1.454, 23.759], [1.829, 7.068, 17.282], [8.692, 3.205, 21.946], [0.124, 9.568, 17.8], [9.827, 8.532, 20.133], [3.116, 4.95, 23.756], [0.718, 3.201, 21.753], [0.679, 8.453, 23.711], [0.741, 10.061, 19.612], [6.757, 2.948, 15.908], [8.367, 8.452, 23.759], [6.131, 3.34, 19.427], [5.967, 3.206, 21.746], [3.345, 8.497, 18.577], [1.018, 0.027, 16.066], [0.247, 6.782, 19.626], [7.218, 3.204, 23.332], [3.122, 8.458, 23.755], [5.926, 8.455, 23.7], [4.558, 8.456, 22.226], [9.818, 6.615, 17.823], [9.81, 8.454, 22.237], [3.121, 1.454, 23.755], [0.17, 5.199, 15.044], [3.437, 3.204, 21.938], [5.556, 4.421, 15.381], [2.932, 9.133, 16.528], [4.727, 8.493, 20.136], [3.442, 6.705, 21.946], [2.644, -0.139, 19.208], [4.557, 1.456, 22.225], [7.221, -0.297, 23.332], [0.677, 1.456, 23.714], [9.809, 1.455, 22.238], [1.971, 3.203, 23.336], [6.178, 10.088, 19.524], [7.856, 0.11, 18.605], [8.69, 6.707, 21.941], [5.921, 4.955, 23.703], [1.971, 6.704, 23.336], [5.968, 6.703, 21.744], [0.72, 6.707, 21.752], [7.088, 5.086, 19.345], [3.441, -0.293, 21.939], [4.676, 4.86, 20.13], [8.54, 2.843, 15.159], [1.976, -0.296, 23.337], [1.182, 1.334, 17.485], [5.962, 6.629, 19.645], [2.92, 6.838, 14.911], [10.26, 1.49, 19.9], [10.339, 3.626, 17.8], [0.673, 4.958, 23.704], [4.816, 3.352, 17.913], [8.364, 4.957, 23.755], [4.555, 4.954, 22.228], [3.45, 4.805, 18.428], [5.925, 1.457, 23.699], [7.036, 8.162, 19.045], [9.967, 4.959, 20.226], [3.793, 5.008, 14.782], [2.624, 4.639, 16.616], [8.694, -0.296, 21.946], [0.72, -0.297, 21.756], [5.969, -0.297, 21.746], [0.635, 5.27, 16.953], [9.805, 4.957, 22.231], [4.91, 10.007, 17.974], [5.443, 10.38, 11.868], [8.76, 8.562, 13.358], [8.066, -0.112, 14.391], [9.209, 8.748, 11.258], [4.421, 6.678, 18.262], [9.258, 1.636, 17.656], [6.285, 1.166, 15.217], [3.297, 1.102, 15.761], [10.237, 7.008, 13.754], [9.525, 0.263, 15.878], [10.31, 3.431, 13.67], [3.417, 1.489, 18.033], [8.57, 8.676, 17.529], [1.104, 1.412, 14.449], [0.825, 8.491, 15.214], [7.169, 9.102, 15.818], [1.798, 8.124, 19.725], [5.112, 9.9, 15.753], [5.269, 1.444, 19.922]]}, "notes_on_the_results": {"known_limit": "Where our DFT code holds a lanthanide's 4f shell in the core, it uses pslibrary's PAW files with an added f projector. That projector was set by agreement with VASP, so a repeat in VASP isn't wholly independent. "}, "run_times": ["melt and quench of 2 cells with the learned potential PET-MAD, 64 runs (164 atoms): 2,110 to 5,670 s each on 4 vCPUs (AMD EPYC, Intel Xeon).", "r²SCAN relaxation in VASP, 128 runs (164 atoms): 1,532 to 10,243 s each on 16 vCPUs (AMD EPYC, Intel Xeon).", "HSE06 single point in VASP, 4 runs (164 atoms): 1,679 to 2,540 s each on 16 vCPUs (AMD EPYC, Intel Xeon)."]}